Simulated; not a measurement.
{"material": "amorphous In₆₂Sn₃₈ oxide", "nominal_atomic_percent": {"In": 23.05, "O": 62.83, "Sn": 14.13}, "how_its_cells_were_made": "The learned potential PET-MAD-S 1.6 cooled 6 melts of about 100 atoms (starting temperature 3500 to 4000 K) at 78 to 240 K/ps, with its pressure corrected to DFT's, to 45% of their starting temperature, and then to 300 K in a few ps. VASP, in r²SCAN+rVV10 without spin, then relaxed each glass's atoms and volume at 0 K. Springs kept the hot anions from pairing. So fast a quench leaves more disorder than a real glass has, and the composition may really crystallise or unmix.", "cell": "Number 5 of 6. One cell's values scatter about the glass's.", "atoms_in_the_cell": {"In": 22, "O": 61, "Sn": 14}, "structure": {"method": "A learned potential's quench, last relaxed in r²SCAN+rVV10 by our DFT code.", "cubic_cell_side_angstrom": 10.76, "positions_angstrom": {"In": [[1.52, 1.35, 6.29], [0.19, 6.48, 10.11], [5.41, 6.5, 5.21], [0.36, 4.57, 2.26], [3.09, 4.29, 3.86], [6.64, 0.19, 0.8], [1.74, 7.61, 2.05], [8.88, 1.56, 3.85], [3.44, 2.46, 0.98], [9.8, 9.75, 5.52], [7.39, 2.92, 8.63], [8.75, 3.39, 0.74], [5.2, 7.18, 1.89], [6.66, 9.66, 3.86], [6.64, 10.12, 6.89], [4.79, 8.26, 9.43], [4.4, 1.25, 4.48], [1.18, 1.36, 3.02], [10.23, 4.27, 6.82], [8.14, 6.48, 3.29], [0.55, 3.13, 9.38], [4.14, 0.9, 8.87]], "O": [[5.33, 2.62, 8.85], [2.43, 9.05, 0.63], [5.26, 9.98, 8.41], [10.02, 2.56, 2.36], [8.3, 9.98, 10.46], [10.51, 7.45, 1.21], [3.8, 5.17, 8.2], [0.83, 7.77, 6.73], [0.12, 9.11, 9.47], [5.72, 2.22, 5.82], [7.91, 10.74, 5.18], [1.27, 8.38, 4.07], [8.66, 9.16, 7.44], [1.73, 5.88, 3.24], [1.96, 3.31, 2.28], [2.17, 0.86, 1.23], [2.88, 7.84, 8.52], [2.52, 3.29, 10.03], [1.0, 5.44, 8.54], [10.7, 0.67, 4.56], [3.72, 8.3, 2.87], [7.07, 2.22, 0.92], [3.45, 1.84, 7.13], [4.57, 0.76, 0.22], [2.4, 10.14, 6.28], [6.59, 7.25, 8.86], [1.24, 5.29, 5.77], [5.44, 0.12, 2.66], [5.32, 9.04, 0.66], [5.02, 10.04, 5.24], [0.01, 10.66, 7.23], [8.08, 10.28, 2.41], [7.39, 4.37, 10.12], [0.94, 2.94, 7.35], [7.08, 5.4, 4.72], [7.18, 2.76, 3.55], [2.28, 10.72, 9.11], [2.12, 6.16, 0.37], [2.42, 2.27, 4.63], [9.05, 2.96, 5.58], [2.89, 10.67, 3.51], [4.75, 4.0, 0.58], [3.55, 7.32, 5.77], [6.36, 7.66, 3.56], [7.76, 0.86, 8.14], [10.47, 4.47, 0.27], [10.53, 1.13, 9.96], [9.36, 6.13, 6.39], [7.75, 7.54, 1.25], [9.38, 8.08, 4.35], [4.2, 4.69, 5.61], [4.88, 5.38, 2.98], [6.62, 4.31, 7.19], [4.48, 2.7, 2.92], [5.02, 6.48, 10.68], [7.57, 5.01, 1.78], [6.66, 7.91, 6.27], [10.75, 10.21, 1.65], [9.38, 3.45, 8.61], [9.02, 6.73, 9.33], [9.91, 5.49, 3.67]], "Sn": [[8.11, 7.2, 7.5], [0.2, 6.79, 4.86], [3.81, 10.12, 1.67], [3.1, 9.03, 4.77], [9.35, 10.6, 8.8], [3.5, 5.09, 10.2], [1.53, 9.28, 7.89], [6.02, 3.75, 2.16], [1.07, 10.47, 10.75], [4.62, 3.48, 7.16], [7.19, 3.58, 5.39], [7.36, 6.27, 10.45], [9.2, 9.03, 1.27], [2.32, 6.28, 7.2]]}}, "density": {"method": "The volume that VASP's r²SCAN+rVV10 gave after the learned potential's quench.", "known_error": "It was 4% from the measured density (root mean square) in 45 oxide glasses and dense films.", "g_per_cm3": 6.88}, "thermal_conductivity": {"method": "Calculated by the harmonic theory of Allen and Feldman, in r²SCAN+rVV10 without spin, by our plane-wave PAW DFT code. That relaxed the cell's atoms again at its volume, to 0.003 eV/Å, and found its force constants by perturbation theory, at 500 eV and Γ. They were interpolated to 4×4×4 wavevectors, with the long-ranged forces of the Born charges. A mode's diffusivity sums its couplings to the others by the heat flux, and we gave that sum's delta function a Gaussian's standard deviation of 1 meV, which is four spacings of the lower half of the modes. The modes have Bose–Einstein statistics, and the structure is frozen at every temperature. Anharmonicity, the long free paths of sound waves, any electrons' heat and a film's interfaces are left out.", "known_error": "It usually reads low, and it failed its check on films. For about 55 bulk oxide glasses at room temperature, it gave a median 0.8 of the measured value, and 0.65 to 1.1 for eight in ten. About a quarter of those were measured as diffusivities, which we multiplied by our own heat capacities. For 19 oxide and nitride films the median was 0.8 too, but that range was 0.5 to 1.6, and it predicted the changes between one laboratory's films no better than assuming none. In–Zn and In–Ga–Zn oxides read 0.45 to 0.75, and no oxide of Hf or Zr could be checked. Other temperatures are nearly unchecked, and the cold values can be much lower still, as Si₃N₄'s was at 100 K.", "at_300_k_w_per_m_k": 0.833, "along_x_y_and_z_at_300_k_w_per_m_k": [0.881, 0.778, 0.839], "by_temperature_w_per_m_k": {"100 K": 0.457, "150 K": 0.605, "200 K": 0.71, "250 K": 0.782, "300 K": 0.833, "400 K": 0.894, "500 K": 0.927, "600 K": 0.946}}, "dielectric_response": {"method": "Perturbation theory in r²SCAN+rVV10 by our DFT code, on a shifted 2×2×2 mesh, with the ions' part from the harmonic modes at Γ. One soft mode can dominate that part in a cell.", "known_error": "These weren't themselves checked against measurements. In 356 oxide cells both constants were a median 2% above those of a method in VASP, whose static constant erred by about 25% against measured oxides. That one was 1.6 to 1.8 times too high for five of nine films with much La or Zr, and only 0.4 to 0.6 of the four highest measured constants, those of Nb₂O₅, SrTa₂O₆, LaLuO₃ and a bismuth borate.", "electronic_dielectric_constant": 4.5, "static_dielectric_constant": 17.2, "mean_born_charges_e": {"In": 3.36, "O": -2.14, "Sn": 4.04}}, "notes_on_the_results": {"remarks": ["1 of the 6 melts showed Bragg peaks at first, and ended amorphous only when cooled again, faster."]}, "run_times": ["r²SCAN+rVV10 relaxation, perturbation theory with a field and Allen–Feldman sums in our DFT code (97 atoms): 724 s on 16 vCPUs (AMD EPYC)."]}